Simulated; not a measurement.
{"formula": "Y2Au15In2", "space_group": "R-3m", "property": "electric field gradients and quadrupole couplings", "method": {"name": "r²SCAN", "program": "dft", "known_error": "These runs use's own PAW data, which differ from the ground state's."}, "notes": ["The gradients are for atoms at rest. Vzz is the tensor's principal value of largest size. A coupling is the size of eQVzz/h, for the isotope's tabulated quadrupole moment Q (Stone, IAEA, INDC(NDS)-0833, 2021). A site's number counts its element's sites in the structure's order.", "Spin–orbit coupling is left out, which can move the gradients at and beside Au and In. In our tests it moved some heavy elements' by next to nothing, and Bi's in Bi₂Se₃ by over half."], "caution": "Some of these results are doubtful; see the notes after them.", "structure": {"cell": {"a": 9.363, "c": 14.981}, "sites": [["Y", "6c", 0, 0, 0.3428], ["Au", "9d", 0.5, 0, 0.5], ["Au", "18f", 0.2987, 0, 0], ["Au", "18h", 0.1796, 0.8204, 0.2011], ["In", "6c", 0, 0, 0.103]], "relaxed_in": "r²SCAN", "starting_structure": "a guess, made by putting other elements into a known structure and scaling its cell"}, "values": {"sites": {"Y": {"Vzz_1e21_V_per_m2": 3.0, "asymmetry": 0.0}, "Au1": {"Vzz_1e21_V_per_m2": 14.7, "asymmetry": 0.06, "Vzz_axis": "at right angles to c", "isotope": "197Au", "quadrupole_coupling_size_MHz": 194, "highest_NQR_line_MHz": 97.3}, "Au2": {"Vzz_1e21_V_per_m2": -14.2, "asymmetry": 0.73, "Vzz_axis": "towards a neighbouring Au", "isotope": "197Au", "quadrupole_coupling_size_MHz": 187, "highest_NQR_line_MHz": 102}, "Au3": {"Vzz_1e21_V_per_m2": 21.2, "asymmetry": 0.74, "Vzz_axis": "at 79° to its shortest bond (to Au)", "isotope": "197Au", "quadrupole_coupling_size_MHz": 281, "highest_NQR_line_MHz": 153}, "In": {"Vzz_1e21_V_per_m2": -3.98, "asymmetry": 0.0, "isotope": "115In", "quadrupole_coupling_size_MHz": 74.2, "highest_NQR_line_MHz": 12.4}}}, "ground_state": {"method": "r²SCAN", "program": "dft", "energy_above_hull_meV_per_atom": 99, "magnetic_order": "none"}, "notes_on_the_results": {"notes": ["By Löwdin's projections in the DFT code, Au1's d orbitals hold 9.72 electrons, and dxy + dx²−y² − (dxz + dyz)/2 − dz² is +0.03, with z along the axis of Vzz; Au2's d orbitals hold 9.73 electrons, and dxy + dx²−y² − (dxz + dyz)/2 − dz² is 0.00, with z along the axis of Vzz; Au3's d orbitals hold 9.71 electrons, and dxy + dx²−y² − (dxz + dyz)/2 − dz² is 0.00, with z along the axis of Vzz. These counts move charge from anions to cations, so they compare only between sites with like neighbours, and to about 0.03 electron. A positive imbalance makes Vzz more positive, but uneven p orbitals, which aren't counted, often outweigh it.", "The gradient at Au1, Au2 and Au3 is less sure than the known error says. Those of linear gold(I) were 11 to 38% too small, and those of square-planar gold(III) up to 1.9 mm/s off, most of all where the measured one is near zero.", "At Y and In, a coarser mesh of k-points may change the gradient by up to a quarter, or by 0.04 × 10²¹ V/m² where it is small.", "The remaining notes are on the crystal's structure and ground state.", "The crystal's relaxation moved far from the starting structure."]}, "run_times": {"this_property": ["r²SCAN single point with electric field gradients (19 atoms, 9×9×9 k-mesh): 99 s on 16 vCPUs (Intel Xeon).", "r²SCAN single point with electric field gradients on a coarser k-mesh as a check (19 atoms, 7×7×7 k-mesh): 69 s on 4 vCPUs (Intel Xeon).", "r²SCAN single point (19 atoms, 7×7×7 k-mesh): 46 s on 16 vCPUs (Intel Xeon).", "Together these used 43 vCPU-minutes."]}}